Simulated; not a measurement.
{"formula": "La6MgSn2S14", "space_group": "P3", "property": "Seebeck coefficient against doping and temperature", "of": {"carriers": "electrons"}, "method": {"name": "Boltzmann equation at a constant relaxation time, on HSE06's bands with spin–orbit coupling, as our own script fitted them to its levels and r²SCAN's", "program": "The DFT code and BoltzTraP2 26.3.1", "known_error": "In our only tests with gaps over 1 eV in r²SCAN, on three oxides and TiCoSb, whose gaps reach 2.2 eV, it fell short of all 14 measured coefficients, typically by a third."}, "notes": ["BoltzTraP2 interpolated the bands from 187 k-points that symmetry leaves distinct, and misses further points near the edges by about 2 meV.", "Each mass is that of one parabolic band with as many electrons and the same conductivity or Seebeck coefficient.", "The values without an axis are for grains of all orientations side by side.", "While one sign of carrier conducts, the coefficient depends on how the relaxation time changes with energy, and not on its length. The second set of values has scattering in proportion to the density of states, which in doped crystals missed measurements by more, nearly always falling short, and sometimes had the wrong sign.", "The highest power factor is sought among the dopings of 10¹⁷ to 10²¹ per cm³ that give the coefficient the carriers' own sign, and leave the Fermi level within 0.5 eV of the gap.", "Doping only moves the Fermi level in the static crystal's bands, which is crude at 10²¹ per cm³. Phonon drag and polarons are left out, and whether the crystal can be so doped or so heated isn't calculated.", "The remaining notes are on the crystal's structure and ground state.", "The gap in r²SCAN is typically 20 to 30% too narrow, by our tests."], "values": {"net_doping_per_cm3": [1e+18, 1e+19, 1e+20, 1e+21], "seebeck_coefficient_microvolt_per_K": {"300 K": [-651, -454, -266, -84], "600 K": [-720, -521, -323, -125], "900 K": [-750, -551, -353, -154]}, "seebeck_coefficient_with_scattering_by_density_of_states_microvolt_per_K": {"300 K": [-521, -325, -152, -78], "600 K": [-658, -460, -268, -103], "900 K": [-717, -519, -323, -140]}, "seebeck_coefficient_by_axis_microvolt_per_K": {"a": {"300 K": [-627, -430, -246, -82], "600 K": [-714, -516, -319, -127], "900 K": [-751, -552, -354, -159]}, "c": {"300 K": [-669, -471, -280, -85], "600 K": [-723, -525, -326, -124], "900 K": [-749, -551, -352, -151]}}, "conductivity_over_relaxation_time_1e18_per_ohm_m_s": {"300 K": [0.019, 0.19, 1.8, 14], "600 K": [0.014, 0.14, 1.4, 12], "900 K": [0.011, 0.11, 1.1, 9.8]}, "conductivity_over_relaxation_time_by_axis_1e18_per_ohm_m_s": {"a": {"300 K": [0.013, 0.12, 1.1, 7.7], "600 K": [0.0081, 0.081, 0.78, 6.5], "900 K": [0.0065, 0.065, 0.64, 5.6]}, "c": {"300 K": [0.033, 0.33, 3.2, 27], "600 K": [0.026, 0.26, 2.6, 22], "900 K": [0.021, 0.21, 2.1, 18]}}, "fermi_level_above_the_conduction_band_bottom_eV": {"300 K": [-0.12, -0.06, 0.0, 0.09], "600 K": [-0.31, -0.19, -0.07, 0.08], "900 K": [-0.52, -0.34, -0.16, 0.04]}, "conductivity_mass_in_electron_masses": {"300 K": [1.4, 1.5, 1.5, 2.0], "600 K": [2.0, 2.0, 2.0, 2.4], "900 K": [2.5, 2.5, 2.5, 2.9]}, "seebeck_mass_in_electron_masses": {"300 K": [3.4, 3.4, 3.6, 2.9], "600 K": [2.9, 2.9, 2.8, 2.4], "900 K": [2.4, 2.4, 2.4, 2.1]}, "highest_power_factor_over_relaxation_time_1e10_W_per_m_K2_s": {"300 K": 17, "600 K": 22, "900 K": 25}, "doping_at_that_power_factor_per_cm3": {"300 K": 3e+20, "600 K": 5e+20, "900 K": 7e+20}, "seebeck_coefficient_at_that_power_factor_microvolt_per_K": {"300 K": -175, "600 K": -188, "900 K": -190}, "gap_of_these_bands_eV": 3.0}, "structure": {"cell": {"a": 10.38, "c": 6.04}, "sites": [["La", "3d", 0.1323, 0.3577, 0], ["La", "3d", 0.356, 0.2226, 0.4949], ["Mg", "1a", 0, 0, 0.7741], ["Sn", "1b", "1/3", "2/3", 0.4249], ["Sn", "1c", "2/3", "1/3", 0.9164], ["S", "1b", "1/3", "2/3", 0.8137], ["S", "1c", "2/3", "1/3", 0.3061], ["S", "3d", 0.0928, 0.5782, 0.2589], ["S", "3d", 0.0944, 0.2452, 0.5405], ["S", "3d", 0.2456, 0.1537, 0.0111], ["S", "3d", 0.5164, 0.0923, 0.7523]], "relaxed_in": "r²SCAN", "starting_structure": "a guess, made by putting other elements into another crystal's structure, and relaxing or resizing it with learned potentials"}, "ground_state": {"method": "r²SCAN", "program": "dft", "energy_above_hull_meV_per_atom": 0, "magnetic_order": "none"}, "notes_on_the_results": {"notes": ["The bands are r²SCAN's, corrected by a fit to HSE06's own levels at 45 k-points. Near the edges the fit misses a point that is left out of it by about 8 meV, on average.", "The bands have a gap of 3.00 eV, against a gap of 2.43 eV in r²SCAN with spin–orbit coupling. HSE06 places f bands only roughly, so these results would be unreliable if the narrow f bands of La lay near a band edge, which this calculation doesn't tell.", "Within 0.3 eV of their bottom, the conduction bands have minima at a point near k = (0.67, −0.33, 0.02) (2 valleys), at L (one valley, 0.05 eV higher) and at L (one valley, 0.17 eV higher). Here k is in the reciprocal axes of the conventional cell. Near the conduction band's bottom the fit misses one of HSE06's own levels by 31 meV, so a valley there may be only the fit's, and the electrons' masses and coefficients may be well off. Valleys with a barrier of under 15 meV between them count as one."]}, "run_times": {"this_property": ["r²SCAN+SOC single point with band energies, 7 runs (23 atoms, 24 k-points): from 42 s (bands at 3 k-points) to 4.1 min (bands at 41 k-points) on 16 vCPUs, summing to 14 min.", "Gaussian-process model of a hybrid's correction to the bands, 4 runs: 2 to 3 s each on 4 vCPUs (AMD EPYC), summing to 9 s.", "HSE06+SOC single point with band energies, 6 runs (23 atoms, 9 k-points, light settings): from 4.9 min to 9.8 min (both of those: bands at 6 k-points) on 32 vCPUs (Intel Xeon), summing to 46 min.", "BoltzTraP2, band interpolation and Boltzmann transport (23 atoms, 48 bands, 187 irreducible k-points): 6 s on 4 vCPUs (AMD EPYC).", "BoltzTraP2, band interpolation and search for valleys (23 atoms, 48 bands, 187 irreducible k-points): 3 s on 4 vCPUs (AMD EPYC).", "Together these used 28 vCPU-hours."]}}